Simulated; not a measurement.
{"formula": "CaNi2Si", "space_group": "P6_3/mmc", "property": "surface energy and work function", "of": {"face": "(0 0 0 1)", "termination": "half a plane of Ca, with Ni at 2.09 Å beneath it as cut"}, "method": {"name": "r²SCAN on a slab", "program": "dft", "known_error": "In our r²SCAN tests, work functions were 0.2 eV too low on average and up to 0.7 (37 faces of 16 crystals), and five elements' mean surface energies within 21% of measurement; compounds' are untested."}, "notes": ["The slab has no spin, so any moment that Ni would take up at the face is left out.", "The surface stress is rough: in our test on one face of a metal, it went from 0.8 to 1.9 N/m with the mesh and the thickness.", "The cut leaves half of one plane on each side, and a face that ends in a whole plane can have very different values.", "The cut breaks 29.5 Ca–Ni (2.84 to 3.09 Å) and 22.1 Ca–Si (3.36 Å) bonds per nm², for the two new faces together.", "The slab is bare and stoichiometric. A learned potential (PET-OMat) chose its cut and starting positions, from which r²SCAN relaxed it. A reconstruction may have been missed, and no other thickness was tried."], "structure": {"cell": {"a": 3.958, "c": 9.859}, "sites": [["Ca", "2c", "1/3", "2/3", 0.25], ["Ni", "4f", "1/3", "2/3", 0.5385], ["Si", "2a", 0, 0, 0]], "relaxed_in": "r²SCAN", "starting_structure": "a measured one from the Crystallography Open Database", "slab": {"atoms": 32, "thickness_A": 19.7, "surface_cell": {"a": 3.96, "b": 6.86, "gamma": 90.0}}}, "values": {"surface_energy_J_per_m2": 1.24, "work_function_eV": 2.27, "tensile_surface_stress_averaged_over_directions_N_per_m": -0.1, "outer_atoms_move_out_from_slab_middle_A": {"Ca": -0.34}}, "ground_state": {"method": "r²SCAN", "program": "dft", "energy_above_hull_meV_per_atom": 0, "magnetic_order": "none"}, "notes_on_the_results": {"notes": ["Another cut of this face gives 1.2 J/m², as the mean of its two sides."]}, "run_times": {"this_property": ["The learned potential PET-OMat, first guess at the structure, which DFT may not use (8 atoms): 10 s on 4 vCPUs (AMD EPYC).", "The learned potential PET-OMat, screening and relaxations of candidate slabs, 3 runs (at most 112 atoms): from 38 s (1 face) to 3.4 min (14 faces) on 16 vCPUs, summing to 4.8 min.", "r²SCAN relaxation in a fixed cell, 7 runs (cell with vacuum): from 19 s (16 atoms, 100 k-points, 4 steps) to 2.6 min (32 atoms, 40 k-points, 4 steps) on 16 vCPUs (AMD EPYC), summing to 10 min.", "r²SCAN single point, 10 runs: from 18 s (16 atoms, 196 k-points, cell with vacuum) to 2.4 min (32 atoms, 84 k-points, cell with vacuum) on 16 vCPUs (AMD EPYC), summing to 12 min.", "r²SCAN single point, 3 runs (8 atoms): from 18 s (1,372 k-points) to 2.1 min (1,764 k-points) on 4 vCPUs (AMD EPYC), summing to 3.7 min.", "Together these used 7.4 vCPU-hours.", "These runs were for 7 cuts of its faces together."]}}